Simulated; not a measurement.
{"formula": "Fe6Ni5Pt", "space_group": "Cmmm", "property": "magnetocrystalline anisotropy and orbital moments", "method": {"name": "r²SCAN with spin–orbit coupling, in the projected form, by second variation, summed by tetrahedra, without the spins' canting", "program": "dft", "known_error": "On 20 ferromagnetic metals in our tests, given their measured structures and orders, it had the measured easy direction for 16 and the anisotropy constant within a factor of two for 10, but another order can reverse its sign. r²SCAN has no unique form for spins that can tilt. On 60 random magnets with small cells, in the DFT code but with smearing, older PAW data and coarser k-meshes, the spin–orbit part in its multicollinear form, which we trust less, differed from the projected form's by a median of 21%, and had the other sign for 6."}, "notes": ["The anisotropy field is 2K/M, the magnetic hardness is √(K/μ₀M²), and the bound on the energy product is for a coercivity as large as that field.", "With so heavy an element, second variation can be a third off a self-consistent result.", "The anisotropy is for 0 K, and includes the dipolar energy. We haven't tested the orbital moments against measurements.", "An element's sites are numbered as they come in the structure.", "The remaining notes are on the crystal's structure and ground state.", "r²SCAN puts the magnetic metals Cr, Fe and Co too low in energy beside many of their compounds, so one that has been made can seem unstable, most of all where that element is among its competing phases.", "r²SCAN can give a metal moments that are too large, or that the real one lacks, and can choose the wrong order."], "values": {"anisotropy_constant_MJ_per_m3": 1.31, "anisotropy_energy_meV_per_magnetic_atom": 0.1, "easy_axis": "c", "hard_axis": "a", "direction_is_clear_of_the_k_point_error": true, "anisotropy_field_T": 1.9, "magnetic_hardness_parameter": 0.73, "bound_on_the_energy_product_kJ_per_m3": 613, "spin_magnetisation_T": 1.76, "orbital_moments_μB": {"spins along c": {"Fe1": 0.06, "Fe2": 0.055, "Ni1": 0.044, "Ni2": 0.044, "Ni3": 0.026, "Pt": 0.082}, "spins along b": {"Fe1": 0.057, "Fe2": 0.052, "Ni1": 0.045, "Ni2": 0.044, "Ni3": 0.039, "Pt": 0.081}}}, "structure": {"cell": {"a": 3.6, "b": 10.798, "c": 7.189}, "sites": [["Fe", "4k", 0, 0, 0.2392], ["Fe", "8n", 0, 0.3304, 0.2445], ["Ni", "2b", 0.5, 0, 0], ["Ni", "4i", 0, 0.1669, 0], ["Ni", "4j", 0, 0.171, 0.5], ["Pt", "2c", 0.5, 0, 0.5]], "relaxed_in": "r²SCAN", "starting_structure": "a calculated one from the Alexandria database"}, "ground_state": {"method": "r²SCAN", "program": "dft", "energy_above_hull_meV_per_atom": 8, "magnetic_order": "ferromagnetic"}, "notes_on_the_results": {"notes": ["Spin–orbit coupling is added to the collinear state by second variation. In r²SCAN the spin moments within atomic spheres are Fe1 3.02, Fe2 2.97, Ni1 0.80, Ni2 0.80, Ni3 0.75, Pt 0.35 μB. The magnetic atoms are taken to be those of Fe1, Fe2, Ni1, Ni2 and Ni3.", "The easiest direction is c. Spins along b cost 0.104 meV per magnetic atom more, and along a, the hardest, 0.109. The barrier between the first two is K = 1.31 MJ/m³, to within about 0.11 from the k-points and how they are summed.", "In meV per magnetic atom, the energy along b less that along c is made of +0.127 from spin–orbit coupling in second variation with smearing, −0.002 from removing the smearing and −0.021 from the dipolar fields between the atoms (without a sample's shape). Half the change in each element's spin–orbit energy is Fe +0.011, Ni +0.000, Pt +0.111. That splits what two elements cause together equally between them, and would add up to the first part if second order were exact.", "Orbital moments are means over a site's atoms, projected on orthogonalised (Löwdin) atomic orbitals, in second variation, and positive where parallel to the atom's spin.", "The dipolar part is summed over the spin density of the run without spin–orbit coupling. It leaves out each atom's field on itself, taking an atom to be all the points that lie nearest to it. With touching spheres as the atoms, it would be −0.020 meV per magnetic atom, in place of −0.021.", "In its projected form, r²SCAN sees the spin density only along the direction that is being tested, so a tilt of the spins away from that direction has no exchange field. Symmetry lets the spins cant when they lie along some of these directions. The projected form leaves out the energy of that canting, which can exceed the whole anisotropy, and reverse its sign.", "The finest k-mesh has 8,100 points. The directions' energies are summed on it by tetrahedra, which have no smearing but converge more slowly with the k-mesh. The density, the spin and orbital moments and the elements' shares have a Gaussian smearing of 0.1 eV. The PAW data and the cutoff, of 627 eV, are the defaults of the DFT code."]}, "run_times": {"this_property": ["r²SCAN single point (12 atoms, 300 k-points, spin-polarised): 18 s on 8 vCPUs (Intel Xeon).", "NumPy and SciPy, dipolar sum over the spin density: 4 s on 8 vCPUs (Intel Xeon).", "r²SCAN single point with force-theorem magnetic anisotropy, continued from the converged state, 2 runs (12 atoms, 300 k-points, spin-polarised): 3.0 min (2,400-point k-mesh for the non-self-consistent bands) and 7.8 min (8,100-point k-mesh for the non-self-consistent bands) on 8 vCPUs (Intel Xeon).", "Together these used 90 vCPU-minutes."]}}